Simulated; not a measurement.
{"formula": "InF3", "space_group": "R-3c", "property": "the band gap in the modified Becke–Johnson potential, a semilocal stand-in for a hybrid", "method": {"name": "the mBJ potential, starting from the crystal as relaxed in r²SCAN", "program": "VASP 6.6.1", "in_general": "Tran and Blaha's potential (2009) is made for gaps. It is self-consistent on the ground state's structure and magnetic order, without spin–orbit coupling. In our tests against measured gaps, it erred by 0.2 eV without bias for 29 common s–p semiconductors, where r²SCAN was 0.55 too low. mBJ averaged 0.7 too low for wide-gap insulators, 0.4 for empty d shells and 1.3 for copper(I). Open d shells can be far off. VASP gives the potential and its levels, and our own scripts find the band edges."}, "structure": {"cell": {"a": 5.296, "c": 14.602}, "sites": [["In", "6b", 0, 0, 0], ["F", "18e", 0.3671, 0, 0.25]], "relaxed_in": "r²SCAN", "starting_structure": "a measured one from the Crystallography Open Database"}, "values": {"band_gap_in_mBJ_in_eV": null, "excess_of_the_least_direct_gap_over_the_band_gap_in_mBJ_in_eV": null}, "notes_on_the_results": {"notes": ["Band gap in mBJ, by VASP, on the structure that r²SCAN gave: not settled, since the electrons did not reach self-consistency."]}, "run_times": {"this_calculation": ["VASP, mBJ ground state and band-edge search, with its SCF unconverged (8 atoms, 108 k-points): 8.0 min on 16 vCPUs (AMD EPYC)."]}}